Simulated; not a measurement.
{"formula": "K2CdPH", "space_group": "P2_1/m", "property": "band gap", "method": {"name": "HSE06, without phonons or spin–orbit coupling, but for the values that name the coupling", "program": "dft", "known_error": "In our tests on 150 semiconductors to which it gave 1 to 4 eV, HSE06 missed the measured gap by 0.3 eV on average, and was up to about 1 eV too narrow in ionic ones."}, "notes": ["Coordinates of k are in the reciprocal axes of the conventional cell."], "structure": {"cell": {"a": 7.228, "b": 4.438, "c": 7.92, "beta": 107.62}, "sites": [["K", "2e", 0.1075, 0.25, 0.368], ["K", "2e", 0.2686, 0.25, 0.9543], ["Cd", "2e", 0.5612, 0.25, 0.6622], ["P", "2e", 0.6353, 0.25, 0.3341], ["H", "2e", 0.8217, 0.25, 0.8355]], "relaxed_in": "r²SCAN", "starting_structure": "a calculated one from the Alexandria database"}, "values": {"band_gap_eV": 2.06, "gap_type": "indirect", "valence_top_at": "zone-boundary point k = (0, 0, 0.5)", "conduction_bottom_at": "zone-boundary point k = (0.5, 0, 0)", "least_direct_gap_eV": 2.1, "least_direct_gap_at": "zone-boundary point k = (0.5, 0, 0)", "band_gap_with_spin_orbit_eV": 2.06}, "ground_state": {"method": "r²SCAN", "program": "dft", "energy_above_hull_meV_per_atom": 2, "band_gap_eV": 1.67, "magnetic_order": "none"}, "notes_on_the_results": {"notes": ["Spin–orbit coupling doesn't change the gap in r²SCAN on this structure, and so is taken not to change HSE06's."]}, "run_times": {"this_property": ["HSE06 single point with band energies (10 atoms, 50 k-points, bands at 6 k-points): 27 s on 16 vCPUs (Intel Xeon).", "r²SCAN+SOC single point with band energies (10 atoms, 36 k-points, with a search for the band edges over many further k-points): 12 s on 16 vCPUs (Intel Xeon).", "Together these used 10 vCPU-minutes.", "Of these, the runs added for a study of the band edges with spin–orbit coupling (methods run: r²SCAN+SOC) used 3.2 vCPU-minutes.", "A calculation may also rest on runs that weren't added for it."]}}